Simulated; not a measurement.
{"formula": "C12H6Cl4", "space_group": "C2/c", "property": "Bader charges", "method": {"name": "r²SCAN+rVV10, with Bader's analysis of the density", "program": "our DFT code", "known_error": "In our tests on over 100 crystals, our DFT code's and VASP's mean charges of an element differed by 0.01 e in the median, and by about 0.3 e at most, in perchlorates, where our DFT code's match a calculation with all the electrons."}, "notes": ["A Bader charge is not an oxidation state: in a salt it's usually smaller, and in an alloy it also counts how the atoms share the space.", "Our own script averages the atoms' charges, and gives any maximum of the density on a bond between two like atoms of a non-metal or metalloid to those atoms.", "The remaining notes are on the crystal's structure and ground state.", "In a crystal of molecules, the gap in r²SCAN+rVV10 was typically 35 to 45% narrower than by G₀W₀ in our tests."], "structure": {"cell": {"a": 12.914, "b": 7.701, "c": 11.238, "beta": 95.98}, "sites": [["C", "8f", 0.0116, 0.2154, 0.3158], ["C", "8f", 0.0398, 0.2887, 0.9896], ["C", "8f", 0.052, 0.2218, 0.5676], ["C", "8f", 0.0601, 0.2871, 0.113], ["C", "8f", 0.104, 0.1484, 0.3746], ["C", "8f", 0.1241, 0.1513, 0.4984], ["H", "8f", 0.0672, 0.2242, 0.6642], ["H", "8f", 0.132, 0.3422, 0.1545], ["H", "8f", 0.1961, 0.0966, 0.5402], ["Cl", "8f", 0.1323, 0.3737, 0.9043], ["Cl", "8f", 0.1981, 0.0545, 0.2951]], "relaxed_in": "r²SCAN+rVV10", "starting_structure": "a measured one from the Crystallography Open Database"}, "values": {"mean_charges_e": {"C": 0.04, "H": 0.09, "Cl": -0.25}, "mean_basin_volumes_Å3": {"C": 10.2, "H": 6.3, "Cl": 29.4}}, "ground_state": {"method": "r²SCAN+rVV10", "program": "our DFT code", "energy_above_hull_meV_per_atom": 207, "magnetic_order": "none"}, "notes_on_the_results": {"notes": ["The remaining notes are on the crystal's structure and ground state.", "Its volume ends 6% smaller than in the measured structure from which it began. The calculation leaves out thermal and zero-point expansion."]}, "run_times": {"this_property": ["Our DFT code, r²SCAN+rVV10 single point with Bader charges (44 atoms, 75 k-points): 23 s on 16 vCPUs (Intel Xeon)."]}}